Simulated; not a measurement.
{"material": "amorphous SiO₂/largely crystalline HfO₂ with an oxide layer of 75% Ra and 25% Dy", "family": "dipole layers between amorphous silica and largely crystalline hafnia", "design": {"dopant": "Ra", "codopant": "Dy", "share": 25}, "added_cations_1e14_per_cm2": {"Dy": 1.81, "Ra": 5.44}, "method": "Learned potentials made this structure. NEP89 quenched the two films, and PET-MAD relaxed them, and then, with every mass set to 25 u, melted the middle of the stack at 5000 K, held it at 3200 K for 4.5 ps, cooled it to 1400 K in 9 ps and then to 100 K, and relaxed it. r²SCAN in our DFT code at 500 eV (PAW, Γ point, dipole correction) then relaxed it for up to 12 steps, towards 0.12 eV/Å. Atoms tagged 0 stayed where the potentials put them, and those tagged 2 moved as one body. The undoped stacks' and crystalline oxides' values were calculated beforehand in our DFT code, with the same PAW files. A threshold shift is the vacuum step of a blank, which is the same stack with a layer of HfO₂, less this stack's. The learned potential is poor for open 4f shells, so it melted Y in place of Dy, and only the DFT relaxation tells the two apart. There Dy is trivalent, with its 4f electrons held in the core, so their levels are left out of the gap.", "check_against_measurements": "This method missed its check: for six elements, differences between mean shifts were 0.32 V off, where 0.25 was allowed and predicting no change gives 0.44. That supports a large change's direction, and not its size. The other quantities are unchecked. Measured with Dy alone, in other stacks: about −0.25 V from a 1 nm cap, of which an unknown share reached the interface (Van Elshocht et al., Journal of Vacuum Science and Technology B 27, 209, 2009). No measured shift was compared for Ra.", "limits": "There is no silicon channel, gate metal or fixed charge, and the layer was put at the interface by hand. The potentials have no explicit long-range electrostatics. PET-MAD's energies favour large dipoles more than r²SCAN's do, so it probably exaggerates differences between layers. The slab's free faces can set its gap. The melt's height is fixed by an assumed volume for each oxide, which the added thickness mostly repeats.", "note": "This is one small glass. Its step scatters from glass to glass by 0.6 to 1.2 V, depending on the layer, so only the mean of many is a prediction. A state's shares are as our DFT code divides it among the atoms, and another division would give other shares.", "caution": "Some of these results are doubtful; see the notes after them.", "zero_of_the_shifts": "The blank only adds HfO₂ to HfO₂, which should shift nothing, yet its vacuum step lies 0.26 ± 0.05 V from that of the stack with no layer, for an unknown cause. So the zero of these shifts is unsure by about that much, and those from the blank were mostly more negative than the measured ones.", "threshold_shift_of_all_cells_V": {"mean": -1.025, "standard_error": 0.08, "cells": 124, "mean_from_the_stack_with_no_layer": -0.768}, "r2SCAN": {"vacuum_step_hafnia_less_silica_eV": -0.719, "slab_gap_eV": 3.869, "highest_filled_state_shares": {"O": 0.96, "Si": 0.0, "Hf": 0.03, "Ra": 0.0, "Dy": 0.0}, "lowest_empty_state_shares": {"O": 0.56, "Si": 0.02, "Hf": 0.06, "Ra": 0.16, "Dy": 0.2}, "threshold_shift_V": -0.67, "largest_force_left_eV_per_angstrom": 0.084, "dopants": {"Dy": {"effective_coordination_number": 4.83, "oxygen_bond_angstrom": 2.215, "share_of_its_oxygens_on_Si": 0.56, "share_of_its_oxygens_on_Hf": 0.44}, "Ra": {"effective_coordination_number": 6.51, "oxygen_bond_angstrom": 2.831, "share_of_its_oxygens_on_Si": 0.23, "share_of_its_oxygens_on_Hf": 0.81}}, "Si_O_Si_bridges": 46, "oxygens_on_one_Si": 5, "O_O_bonds": 0}, "structure_from_the_learned_potentials": {"cell_angstrom": [10.5, 10.5, 30.0], "elements": "O O O Si O O Si Si O O O O O O Si O O Si Si O O O Si O O Si Si Si Si O O O Si Si O O O O O O O O O Si O Si O O O O O O Si Si Si O Si O Si O Si O O Si O Si Si O O O O O O O Hf O O O Hf O O O Hf O O O O Hf Hf Hf O Hf Hf Hf O Hf Hf O Hf O Hf Hf O O O Hf Hf O O O O O Hf O O O Hf O O O Hf Hf O Hf O Hf Hf O O O O O O O O O Hf O O O O O O O O O Ra Dy Ra O O Ra O Ra Dy O O Ra O O Ra", "tags": "00101011101100111000011000001111010101111000110011001100011111110000110021212221121112122211212111211121221221111212221222212111111222112222121211111111111111111", "positions_angstrom": [[1.993, 1.491, 8.899], [4.124, 2.274, 7.502], [1.022, 10.206, 11.621], [9.264, 4.665, 5.978], [8.797, 9.143, 10.061], [5.684, 2.677, 5.471], [4.792, 9.995, 9.559], [3.483, 3.816, 11.391], [8.001, 1.1, 10.186], [8.797, 4.752, 7.532], [7.481, 7.59, 11.668], [0.87, 5.713, 9.698], [2.145, 7.383, 7.962], [10.11, 0.345, 8.654], [6.189, 4.959, 10.666], [9.69, 8.772, 12.481], [3.386, 3.446, 9.839], [0.971, 0.713, 7.892], [4.201, 2.12, 5.896], [4.209, 0.537, 5.534], [8.827, 8.846, 5.987], [3.106, 2.73, 12.49], [8.661, 10.492, 9.197], [0.707, 1.694, 6.609], [6.186, 9.282, 5.967], [2.077, 8.446, 6.73], [9.853, 7.606, 6.297], [4.667, 9.713, 6.355], [2.795, 1.705, 13.71], [2.305, 8.401, 12.356], [7.568, 4.719, 11.589], [6.554, 4.524, 9.173], [0.854, 7.152, 8.927], [8.944, 3.717, 11.319], [7.365, 2.613, 7.601], [5.104, 4.087, 11.536], [4.688, 10.034, 7.944], [3.401, 9.928, 10.403], [0.506, 6.781, 12.189], [0.785, 8.225, 10.114], [3.229, 0.265, 13.063], [10.065, 7.369, 7.924], [2.804, 2.816, 5.323], [7.881, 3.848, 8.519], [5.535, 0.789, 10.17], [6.757, 0.861, 11.249], [1.689, 9.894, 7.334], [1.978, 3.761, 7.6], [10.363, 4.377, 11.745], [5.486, 6.369, 10.702], [3.549, 8.567, 6.054], [7.71, 10.076, 7.991], [2.606, 9.939, 11.805], [0.952, 5.514, 11.304], [2.926, 2.761, 8.469], [8.186, 3.61, 5.305], [1.425, 3.113, 6.215], [5.708, 8.75, 10.045], [8.37, 8.944, 11.569], [4.904, 4.584, 14.37], [5.847, 7.81, 11.357], [7.36, 10.08, 12.123], [8.462, 4.146, 14.526], [0.706, 8.472, 11.736], [9.304, 6.249, 5.561], [7.235, 2.443, 5.979], [7.643, 9.903, 6.38], [7.726, 0.898, 5.688], [8.893, 3.495, 9.736], [2.488, 5.076, 11.698], [0.268, 4.088, 5.644], [0.856, 7.983, 5.746], [8.454, 4.93, 24.643], [10.219, 10.217, 18.741], [1.91, 3.177, 24.267], [8.707, 10.458, 16.68], [8.452, 1.431, 24.638], [0.439, 10.178, 22.882], [9.825, 8.428, 23.168], [4.892, 1.267, 20.876], [2.489, 3.534, 19.537], [0.437, 3.18, 22.88], [0.411, 10.19, 20.612], [7.658, 3.034, 18.384], [4.85, 6.751, 18.515], [3.162, 10.185, 22.684], [1.933, 8.764, 20.147], [1.911, 10.178, 24.269], [1.911, 6.677, 24.263], [7.162, 6.678, 24.271], [2.406, 6.232, 19.4], [3.863, 4.785, 18.854], [4.577, 8.43, 23.165], [8.951, 1.392, 18.183], [3.205, 8.43, 24.635], [3.626, 10.264, 20.574], [9.427, 8.673, 17.49], [10.069, 7.738, 15.953], [7.158, 3.178, 24.268], [0.05, 2.574, 18.787], [5.932, 2.281, 19.376], [0.873, 3.004, 20.53], [0.762, 1.429, 24.695], [6.03, 7.572, 15.593], [3.205, 4.928, 24.633], [9.825, 1.428, 23.168], [7.738, 3.821, 16.525], [6.014, 8.432, 24.695], [5.687, 3.177, 22.877], [3.922, 9.92, 18.598], [9.996, 1.42, 21.077], [7.564, 8.183, 17.995], [4.607, 3.498, 15.981], [3.163, 6.68, 22.679], [10.301, 7.234, 18.821], [5.689, 6.68, 22.881], [4.572, 1.428, 23.168], [0.764, 4.931, 24.693], [4.581, 8.593, 21.021], [8.413, 10.179, 22.684], [7.16, 10.178, 24.267], [9.823, 4.929, 23.168], [8.455, 8.428, 24.641], [6.455, 6.685, 17.231], [0.764, 8.426, 24.694], [0.76, 6.849, 20.511], [3.252, 7.991, 18.58], [5.834, 4.694, 17.123], [2.554, 7.854, 16.841], [6.476, 2.579, 15.462], [7.311, 0.699, 19.193], [8.411, 6.678, 22.685], [0.439, 6.678, 22.873], [6.013, 4.928, 24.692], [4.762, 2.219, 17.79], [1.956, 0.986, 20.357], [4.576, 4.928, 23.163], [6.011, 1.428, 24.694], [3.158, 3.174, 22.68], [3.204, 1.43, 24.643], [5.299, 4.081, 19.982], [8.409, 3.182, 22.683], [9.99, 8.423, 21.106], [5.691, 10.179, 22.875], [5.134, 8.179, 12.704], [1.283, 1.908, 14.239], [0.583, 5.483, 17.115], [6.546, 3.51, 13.398], [8.5, 6.82, 14.155], [9.345, 2.536, 16.427], [0.171, 4.933, 20.882], [6.092, 10.349, 15.7], [8.728, 2.534, 12.363], [2.176, 1.289, 17.489], [9.707, 2.305, 14.286], [3.723, 1.872, 15.039], [6.175, 1.712, 12.453], [3.576, 6.988, 14.318], [3.103, 4.4, 16.954], [8.214, 5.734, 16.797], [7.145, 8.889, 20.54]]}, "structure_after_r2SCAN": {"cell_angstrom": [10.5, 10.5, 30.0], "elements": "O O O Si O O Si Si O O O O O O Si O O Si Si O O O Si O O Si Si Si Si O O O Si Si O O O O O O O O O Si O Si O O O O O O Si Si Si O Si O Si O Si O O Si O Si Si O O O O O O O Hf O O O Hf O O O Hf O O O O Hf Hf Hf O Hf Hf Hf O Hf Hf O Hf O Hf Hf O O O Hf Hf O O O O O Hf O O O Hf O O O Hf Hf O Hf O Hf Hf O O O O O O O O O Hf O O O O O O O O O Ra Dy Ra O O Ra O Ra Dy O O Ra O O Ra", "tags": "00101011101100111000011000001111010101111000110011001100011111110000110021212221121112122211212111211121221221111212221222212111111222112222121211111111111111111", "positions_angstrom": [[1.993, 1.491, 8.899], [4.124, 2.274, 7.502], [1.128, 10.148, 11.65], [9.264, 4.665, 5.978], [8.808, 9.1, 10.046], [5.684, 2.677, 5.471], [4.834, 9.906, 9.556], [3.552, 3.765, 11.404], [8.028, 1.078, 10.174], [8.797, 4.752, 7.532], [7.519, 7.567, 11.705], [0.924, 5.706, 9.668], [2.145, 7.383, 7.962], [10.11, 0.345, 8.654], [6.256, 4.909, 10.721], [9.757, 8.744, 12.467], [3.417, 3.405, 9.844], [0.971, 0.713, 7.892], [4.201, 2.12, 5.896], [4.209, 0.537, 5.534], [8.827, 8.846, 5.987], [3.162, 2.705, 12.523], [8.672, 10.461, 9.201], [0.707, 1.694, 6.609], [6.186, 9.282, 5.967], [2.077, 8.446, 6.73], [9.853, 7.606, 6.297], [4.667, 9.713, 6.355], [2.924, 1.647, 13.736], [2.35, 8.312, 12.389], [7.663, 4.646, 11.602], [6.59, 4.548, 9.193], [0.854, 7.152, 8.927], [9.04, 3.629, 11.302], [7.365, 2.613, 7.601], [5.172, 4.009, 11.541], [4.688, 10.034, 7.944], [3.458, 9.814, 10.41], [0.537, 6.72, 12.158], [0.795, 8.215, 10.113], [3.326, 0.214, 13.074], [10.065, 7.369, 7.924], [2.804, 2.816, 5.323], [7.881, 3.848, 8.519], [5.582, 0.685, 10.171], [6.8, 0.805, 11.245], [1.689, 9.894, 7.334], [1.978, 3.761, 7.6], [10.467, 4.296, 11.661], [5.543, 6.307, 10.819], [3.549, 8.567, 6.054], [7.71, 10.076, 7.991], [2.714, 9.841, 11.852], [1.027, 5.469, 11.272], [2.926, 2.761, 8.469], [8.186, 3.61, 5.305], [1.425, 3.113, 6.215], [5.774, 8.637, 9.929], [8.426, 8.906, 11.573], [5.168, 4.526, 14.384], [5.9, 7.804, 11.322], [7.443, 10.06, 12.114], [8.72, 3.994, 14.518], [0.774, 8.434, 11.745], [9.304, 6.249, 5.561], [7.235, 2.443, 5.979], [7.643, 9.903, 6.38], [7.726, 0.898, 5.688], [8.911, 3.449, 9.71], [2.561, 5.042, 11.682], [0.268, 4.088, 5.644], [0.856, 7.983, 5.746], [8.89, 4.895, 24.618], [10.621, 10.224, 18.686], [2.346, 3.142, 24.242], [9.031, 10.485, 16.667], [8.888, 1.396, 24.614], [0.874, 10.143, 22.857], [10.26, 8.392, 23.143], [5.285, 1.218, 20.874], [2.87, 3.488, 19.571], [0.872, 3.144, 22.855], [0.802, 10.157, 20.558], [8.008, 3.02, 18.411], [5.183, 6.708, 18.488], [3.597, 10.15, 22.659], [2.311, 8.708, 20.138], [2.346, 10.143, 24.244], [2.346, 6.642, 24.238], [7.597, 6.643, 24.246], [2.73, 6.165, 19.368], [4.208, 4.733, 18.826], [5.012, 8.395, 23.14], [9.305, 1.395, 18.192], [3.64, 8.395, 24.61], [4.024, 10.222, 20.526], [9.741, 8.679, 17.464], [10.327, 7.79, 15.91], [7.593, 3.142, 24.243], [0.397, 2.606, 18.802], [6.315, 2.289, 19.419], [1.238, 2.993, 20.526], [1.198, 1.394, 24.67], [6.315, 7.519, 15.619], [3.641, 4.892, 24.609], [10.26, 1.393, 23.143], [8.044, 3.772, 16.511], [6.449, 8.397, 24.671], [6.122, 3.142, 22.852], [4.273, 9.851, 18.534], [10.388, 1.38, 21.055], [7.868, 8.182, 17.973], [4.91, 3.41, 15.961], [3.599, 6.645, 22.654], [10.632, 7.217, 18.771], [6.125, 6.645, 22.856], [5.008, 1.392, 23.143], [1.199, 4.896, 24.668], [4.979, 8.563, 21.006], [8.848, 10.144, 22.659], [7.596, 10.143, 24.243], [10.258, 4.894, 23.143], [8.891, 8.393, 24.616], [6.8, 6.631, 17.216], [1.2, 8.39, 24.669], [1.092, 6.817, 20.438], [3.58, 7.916, 18.556], [6.144, 4.64, 17.094], [2.842, 7.71, 16.845], [6.758, 2.473, 15.485], [7.631, 0.639, 19.118], [8.847, 6.643, 22.66], [0.875, 6.643, 22.849], [6.448, 4.893, 24.667], [5.134, 2.181, 17.865], [2.349, 0.943, 20.352], [5.011, 4.893, 23.138], [6.446, 1.393, 24.669], [3.594, 3.139, 22.656], [3.639, 1.395, 24.618], [5.651, 4.093, 19.998], [8.844, 3.147, 22.659], [10.375, 8.402, 21.082], [6.127, 10.144, 22.85], [5.098, 8.308, 12.556], [1.408, 1.797, 14.291], [0.932, 5.49, 16.998], [6.77, 3.402, 13.417], [8.792, 6.692, 14.102], [9.692, 2.54, 16.46], [0.517, 4.908, 20.891], [6.327, 10.294, 16.45], [8.864, 2.452, 12.361], [2.463, 1.404, 17.504], [9.813, 2.021, 14.337], [3.886, 1.865, 15.036], [6.234, 1.717, 12.391], [3.861, 6.988, 14.32], [3.404, 4.279, 16.966], [8.543, 5.679, 16.754], [7.556, 8.751, 20.594]]}, "notes_on_the_results": {"known_limit": "Where our DFT code holds a lanthanide's 4f shell in the core, it uses pslibrary's PAW files with an added f projector. That projector was set by agreement with VASP, so a repeat in VASP isn't wholly independent. "}, "run_times": ["melt and quench of 2 cells with the learned potential PET-MAD, 64 runs (161 atoms): 2,037 to 5,938 s each on 4 vCPUs (AMD EPYC, Intel Xeon).", "r²SCAN relaxation in our DFT code, 127 runs (161 atoms): 320 to 2,757 s each on 16 vCPUs (AMD EPYC, Intel Xeon).", "HSE06 single point in our DFT code, 4 runs (161 atoms): 553 to 1,303 s each on 16 vCPUs (AMD EPYC, Intel Xeon)."]}